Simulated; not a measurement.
{"formula": "SrZn2F6", "space_group": "P-31m", "property": "Raman spectrum", "method": {"name": "harmonic modes at Γ, from force constants, Born charges and Raman tensors by perturbation theory in r²SCAN, with Placzek's formula for a powder's areas at 532 nm and 300 K, off resonance", "program": "The DFT code, with our own scripts for the modes, their symmetries and their areas", "known_error": "In our tests on 40 insulators, half of 110 measured Raman lines were met within 1.4%, and nine in ten within 7%; the line of largest area was the one that is measured strongest in 8 of 10 crystals (whose spectra we took from memory), and no efficiency was set against a measured one."}, "notes": ["Strongest means of largest area. Widths aren't calculated, and a narrow line may stand taller.", "Only a few kinds of bond are examined in naming a mode's motion, so it may also stretch others.", "The remaining notes are on the crystal's structure and ground state.", "The gap of a halide in r²SCAN is typically 25 to 35% too narrow, by our tests."], "values": {"lines_allowed_by_symmetry": 6, "strongest_line_cm-1": 450, "strongest_line_percent_of_area": 45, "strongest_line_efficiency_1e-9_per_cm_per_sr": 10, "total_efficiency_1e-9_per_cm_per_sr": 23, "lines": [{"frequency_cm-1": 126, "symmetry": "Eg", "area_percent_of_strongest": 26, "kinetic_energy_and_motion": "F 94%"}, {"frequency_cm-1": 203, "symmetry": "A1g", "area_percent_of_strongest": 9, "kinetic_energy_and_motion": "F 100%"}, {"frequency_cm-1": 228, "symmetry": "Eg", "area_percent_of_strongest": 3, "kinetic_energy_and_motion": "Zn 84%, F 16%"}, {"frequency_cm-1": 252, "symmetry": "Eg", "area_percent_of_strongest": 24, "kinetic_energy_and_motion": "F 99%; stretches Zn–F"}, {"frequency_cm-1": 409, "symmetry": "Eg", "area_percent_of_strongest": 61, "kinetic_energy_and_motion": "F 90%; stretches Zn–F"}, {"frequency_cm-1": 450, "symmetry": "A1g", "area_percent_of_strongest": 100, "kinetic_energy_and_motion": "F 100%; stretches Zn–F"}], "optical_modes_by_where_symmetry_allows_them": {"Raman": "2A1g + 4Eg", "infrared": "3A2u + 4Eu", "neither Raman nor infrared": "A1u + 2A2g"}, "mean_electronic_permittivity": 2.18}, "structure": {"cell": {"a": 5.308, "c": 5.215}, "sites": [["Sr", "1a", 0, 0, 0], ["Zn", "2d", "1/3", "2/3", 0.5], ["F", "6k", 0.3648, 0, 0.2853]], "relaxed_in": "r²SCAN", "starting_structure": "a calculated one from the Alexandria database"}, "ground_state": {"method": "r²SCAN", "program": "dft", "energy_above_hull_meV_per_atom": 13, "magnetic_order": "none"}, "notes_on_the_results": {"notes": ["In the vibration at 450 cm⁻¹, with the largest move of an atom taken as 0.1 Å, the first-order changes of length include +0.07 Å for Zn–F (2.03 Å long) and −0.10 Å for Sr–F (2.44 Å long).", "A separate calculation of its harmonic spectrum, by frozen waves, found no imaginary mode at its own wavevectors."]}, "run_times": {"this_property": ["r²SCAN DFPT Γ-point phonons, permittivity and Born charges with their ground state (9 atoms, 81 k-points, further k-points of its own for the field's response): 15 s on 16 vCPUs (AMD EPYC).", "r²SCAN DFPT Raman tensors and χ⁽²⁾ with their ground state (9 atoms, 3×3×3 k-mesh, 4×4×4 k-mesh for the density and further k-points of its own for the field's response): 17 s on 16 vCPUs (Intel Xeon).", "Together these used 8.5 vCPU-minutes."]}}